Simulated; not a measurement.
{"formula": "PuTaO4", "space_group": "P2/c", "property": "effective masses", "method": {"name": "r²SCAN without spin–orbit coupling or phonons, as the bare bands' conductivity masses, averaged over each edge's carriers at 300 K", "program": "The DFT code and BoltzTraP2 26.3.1"}, "notes": ["A carrier's mass is the harmonic mean over directions.", "The distance to the next band is the least at one k-point, among the states within 0.1 eV of the edge.", "The moments are held in their order, which a real crystal may have lost at 300 K. Another order, even of nearly the same energy, can halve or double a heavy mass.", "Values are capped at 50 mₑ. A heavier mass is only rough, and the interpolation's noise can make it far too light.", "In reality an actinide's 5f bands are much changed by spin–orbit coupling and by correlation, which are left out, so the figures for any edge that is made of them are only a rough guide.", "Coordinates of k are in the reciprocal axes of the conventional cell.", "The remaining notes are on the crystal's structure and ground state.", "A partly filled 5f shell has several states in r²SCAN, and a calculation can end in one that is up to 0.1 eV per atom above the lowest, with another gap and another ranking of the magnetic orders.", "r²SCAN puts the filled 5f levels of plutonium too high and the empty ones too low, so the real gap may be much wider than r²SCAN's, as it was by 1.5 to 2 eV in our tests of three dioxides.", "With spin–orbit coupling a gap in r²SCAN is usually too narrow, so it needn't be nearer the real one than the gap without.", "r²SCAN can choose the wrong magnetic order, or give one to a crystal that really has none."], "caution": "Some of these results are doubtful; see the notes after them.", "values": {"electron_mass_mₑ": 11, "electron_masses_by_direction_mₑ": {"at 16° from [101]": 5.2, "at 18° from [10−1]": 18, "along b": 38}, "electron_density_of_states_mass_mₑ": 17, "effective_density_of_conduction_states_at_300_K_per_cm3": 1.7e+21, "conduction_bottom_at": "near k = (0, 0, 0.25)", "distance_to_the_next_conduction_band_of_its_spin_eV": 0.02, "hole_mass_mₑ": 36, "hole_masses_by_direction_mₑ": {"at 4° from [101]": 20, "at 6° from [10−1]": 48, "along b": "over 50"}, "hole_density_of_states_mass_mₑ": 16, "effective_density_of_valence_states_at_300_K_per_cm3": 1.6e+21, "valence_top_at": "Γ", "distance_to_the_next_valence_band_of_its_spin_eV": 0.14}, "structure": {"cell": {"a": 5.242, "b": 5.599, "c": 5.412, "beta": 96.66}, "sites": [["Pu", "2e", 0, 0.2299, 0.25], ["Ta", "2f", 0.5, 0.6842, 0.25], ["O", "4g", 0.2553, 0.0927, 0.6141], ["O", "4g", 0.2775, 0.4361, 0.9998]], "relaxed_in": "r²SCAN", "starting_structure": "a calculated one from the Open Quantum Materials Database"}, "ground_state": {"method": "r²SCAN", "program": "dft", "energy_above_hull_meV_per_atom": 5, "magnetic_order": "antiferromagnetic"}, "notes_on_the_results": {"notes": ["Holes, whose edge lies at Γ: 20.3 mₑ at 4° from [101], 48.4 at 6° from [10−1] and 74 along b, with a harmonic mean of 35.9. Their density-of-states mass, with all bands and valleys, is 16.0 mₑ. At the edge's own wavevector, the next band of its spin lies 0.32 eV lower. Among the states within 0.1 eV of the edge, that vertical distance falls to about 0.14 eV.", "HSE06 puts the conduction bottom near k = (0, 0.33, 0.33), so the electrons' masses may differ from these.", "The gap of these bands, 0.82 eV, is well under HSE06's, 3.11, so their edges may be other states than the real ones, or have other shapes.", "The remaining notes are on the crystal's structure and ground state.", "The crystal lies 5 meV per atom above another structure of this formula, one built by analogy with a form of CeTaO₄, in space group P2_1/c.", "The ground state's moments on plutonium are the spins alone, without the orbital moments that spin–orbit coupling brings. The real moments on plutonium, and their order, may be quite different, or they may vanish."], "on_the_method": {"known_error": "We have no test on magnets or on bands as narrow as its electrons' and holes', whose masses depend strongly on the functional, and whose real carriers often hop as small polarons."}}, "run_times": {"this_property": ["r²SCAN single point with band energies, 6 runs (12 atoms, 224 k-points, spin-polarised): from 55 s (bands at 55 k-points) to 2.2 min (bands at 320 k-points) on 16 vCPUs (Intel Xeon), summing to 8.8 min.", "BoltzTraP2, band interpolation and Boltzmann transport (12 atoms, 8 bands, 415 irreducible k-points): 9 s on 4 vCPUs (Intel Xeon).", "Together these used 2.4 vCPU-hours."]}}